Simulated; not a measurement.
{"property": "capture of carriers at a defect's level", "host": "hexagonal La₂O₃", "formula": "La2O3", "space_group": "P-3m1", "defect": "Sn on a site of La", "symbol": "Sn_La", "level": "(-1/-2)", "series": ["Capture at the levels of Sn_La in hexagonal La₂O₃", "Capture at the (-1/-2) level of Sn_La in hexagonal La₂O₃, alone and with a neighbouring defect", "Capture at the (-1/-2) level of defects on a site of La in hexagonal La₂O₃", "Capture at the (-1/-2) level of Sn on a cation's site, in several hosts"], "method": "Every value is calculated by DFT, and not measured, in our plane-wave PAW DFT code. Each is under its method's name: the screened hybrid HSE06; DD-r²SCAN, which is r²SCAN with a share of 1/ε∞ = 0.225 of unscreened exact exchange; the middle-range hybrid HISS; or plain r²SCAN, whose gap is too narrow. The cell has 120 sites, on r²SCAN's lattice, with one mean-value k-point and smooth cutoffs centred on 510 eV (HSE06 and HISS) and 540 eV (DD-r²SCAN and r²SCAN). Each charge's start came from a search of many sites, shapes and spins in r²SCAN and HSE06. HSE06 relaxed those starts. To find two states that a downhill path joins, one charge's structure is then given the other charge and relaxed. Each method relaxed both states at those spins, and followed each along the line through the minima, with closed shells kept unpolarised. Lower electronic states were searched for at both minima's structures, and not at the other points. The points take a looser SCF tolerance than the default, which moved a test's energy by under 0.2 meV. Where the carrier leaves its orbital on the defect, the difference of the two curves is extended as a straight line. Levels have Kumagai and Oba's correction (Phys. Rev. B 89, 195205), and count from that method's own band edges. The ions beyond the cell are added, as a second vibration that a point charge displaces, to the relaxation energies, Huang–Rhys factors, light, barriers and cross-sections. Cross-sections follow Alkauskas, Yan and Van de Walle (Phys. Rev. B 90, 075202), on each method's anharmonic curves. All take HSE06's electron–phonon coupling with the bands within 26 meV of the edge, uncorrected for the cell's charge, and a point charge's Sommerfeld factor at HSE06's harmonic mean mass. That analysis is by our own code. There is no spin–orbit coupling, dispersion term, vibrational entropy or narrowing of the gap by vibrations.", "lab_check": {"result": "This kind missed most of the marks that were set before it was compared with measurements. Only its levels passed. The figures are HSE06's, mostly for Si, Ge and GaN, and no gate oxide or silicon nitride was checked.", "levels": "Passed in HSE06 and DD-r²SCAN, and missed in the other two. 55 of 57 were found, and missed by 0.13 eV on average (10% of the gap), and by up to 0.67. DD-r²SCAN's missed by 0.13, HISS's by 0.18 and r²SCAN's by 0.28. Differences within a host missed by 0.14 eV, which is 90% of their mean size, though those over 0.2 eV had the right sign in 93% of pairs. The only three in oxides (Ga₂O₃ and ZnO) were all about 0.4 eV too shallow (34 to 71% of their depth). HSE06's gaps of GaN and AlN are 8% too narrow, and the other hybrids' 5 to 16% too wide. Oxides' gaps may be further off.", "relaxation_energies": "Missed. 20 were too large by 0.17 eV on average (53% of the measured mean), as an offset and not a factor, and the other hybrids' were larger still. In GaN about 0.07 eV of that comes from how the measured ones are defined. Changes within a host were good to 28%, and those over 0.1 eV had the right sign in 96% of pairs. Ten phonon energies were 37% too low, largely as they leave out the ions beyond the cell.", "light": "Missed. All 16 energies were too low, by 0.45 eV on average (17%; DD-r²SCAN's missed by 12% and HISS's by 11%) and by up to 1.3 in ZnO, though changes over 0.2 eV within a host all had the right sign. Ten widths in GaN were within 11% on average, but their order was unreliable.", "cross_sections": "Missed badly. 30 of 44 got a value. The 16 that release under three times their relaxation energy were off by a median factor of 10, and by up to 10⁵. The other 14 were off by a median factor of about 6,000, and by up to 10¹⁰ or more, nearly all too low, as were all 7 at attractive centres.", "barriers": "Missed. The cross-sections' own had a value for only 11, which missed by 0.02 eV on average, or as much as their size. Of the 16 classical barriers on the curves, 8 were under 0.1 eV, and the rest were 0.12 to 2.3 eV. So a high barrier or a small cross-section here doesn't show that the real capture is slow."}, "known_error": "A random sample, of 69 levels of 25 defects, was repeated in HSE06 in a cell about twice as large, at one k-point. In gaps over 2 eV the levels moved by 0.3% of the gap on average, the relaxation energies by 1.5% of their mean and the barriers by 5% of theirs. In narrower gaps those were 1.3%, 7% and 27%, the last mostly in a few cases. Cross-sections typically moved under twofold, but at worst by over 10⁵ (in Ge). By the later, fuller set of those repeats, about one in nine distances between the minima, and one in seven Huang–Rhys factors, moved by 10% or more. Searching 26 crossings in all coordinates changed their barriers by about 20% of their mean, and lowered 5 by over 0.1 eV. In a small cell, VASP's HSE06 repeated 172 sums of the two relaxation energies to 0.3% of their mean in the wider gaps, and to 0.5% in the narrower. In one more it ended in another electronic state, and was 55% higher. A barrier that rests on an extended curve is rough. Searching 47 defects again, with three times the random moves, found a state that was over 0.1 eV lower at 5 of their 154 stable charges (3%), all in oxides.", "definitions": "Q is the mass-weighted distance along the straight line from the higher charge's minimum (x = 0) to the lower's (x = 1). A charge's relaxation energy is its energy at the other's structure above its own minimum. Its phonon energy is from the cell's curvature along Q about that minimum, and its Huang–Rhys factor counts the phonons in its relaxation. A barrier on the curves is the least classical energy at which the two states meet, with the carrier at its band's edge. Tunnelling or a crossing off the line can make a real activation energy far lower, and a repulsive centre's field adds to it. Marcus's is (released − λ)²/4λ, for the mean relaxation energy λ, where the two are within twofold. A capture is inverted if it releases more than the final charge's relaxation energy. Light's energies are vertical ones, between the level and that band's edge. They're given where they lie in the gap and both charges keep the carrier on the defect, and don't show that it glows. A width is at half height, for a Gaussian. It takes one vibration along the line for all those in the cell, and so is narrower than they would give wherever soft and stiff ones both take part. A cross-section is for direct capture by many phonons alone, into one final structure, and is the coefficient over √(3kT/m), with the density-of-states mass. It leaves out capture through excited or hydrogen-like states, other vibrations, Auger capture and light, so a real one can be far larger. The carrier is taken to be in its band, though many oxides trap holes by themselves. A host's atom between the sites, with an empty site beside it, has sometimes just swung aside by about 1 Å, with its bonds whole. A small v is a vacancy.", "notes_with_values_in_HSE06_unless_they_name_another_method": ["In this host HSE06 traps a hole with no defect, about 0.29 eV from its band's edge. So a defect binds one only by as much as its level is deeper than that.", "Some of these results are doubtful; see the notes after them."], "band_gap_eV": {"HSE06": 5.24, "DD-r²SCAN": 6.03, "HISS": 5.89, "r²SCAN": 4.23}, "level_above_valence_band_eV": {"HSE06": 4.9, "DD-r²SCAN": 5.47, "HISS": 5.63, "r²SCAN": 4.25}, "distance_between_the_minima_u½Å": {"HSE06": 9.47, "DD-r²SCAN": 9.69, "HISS": 9.64, "r²SCAN": 8.97}, "longest_move_of_an_atom_Å": {"HSE06": 0.61, "DD-r²SCAN": 0.63, "HISS": 0.62, "r²SCAN": 0.59}, "part_of_each_relaxation_energy_from_ions_beyond_the_cell_eV": 0.31, "states": [{"charge": -1, "net_spin_μB": 0, "structure_in_HSE06": "One Sn lies on a 7-fold site of La, with 3 O at 2.15 Å. Of the host's other atoms, these have drawn together: O–La from 3.68 to 2.63 Å.", "relaxation_energy_eV": {"HSE06": 1.83, "DD-r²SCAN": 1.98, "HISS": 2.03, "r²SCAN": 1.76}, "phonon_energy_meV": {"HSE06": 21, "DD-r²SCAN": 22, "HISS": 23, "r²SCAN": 20}, "Huang_Rhys_factor": {"HSE06": 79.0, "DD-r²SCAN": 80.0, "HISS": 81.0, "r²SCAN": 76.0}}, {"charge": -2, "net_spin_μB": 1, "structure_in_HSE06": "One Sn lies 0.58 Å from a 7-fold site of La, with 3 O at 2.28 to 2.30 Å. Of the host's other atoms, these have drawn together: O–La from 3.68 to 2.58 Å.", "relaxation_is_a_rough_one_from_an_extended_curve_in": "HSE06, DD-r²SCAN, HISS and r²SCAN", "relaxation_energy_eV": {"HSE06": 1.41, "DD-r²SCAN": 1.6, "HISS": 1.55, "r²SCAN": 1.27}, "phonon_energy_meV": {"HSE06": 13, "DD-r²SCAN": 14, "HISS": 14, "r²SCAN": 13}, "Huang_Rhys_factor": {"HSE06": 87.0, "DD-r²SCAN": 96.0, "HISS": 92.0, "r²SCAN": 80.0}}], "electron_capture": {"reaction": "Sn_La(-1) + e⁻ → Sn_La(-2)", "centre": "repulsive", "energy_released_eV": {"HSE06": 0.34, "DD-r²SCAN": 0.56, "HISS": 0.26, "r²SCAN": -0.02}, "barrier_rests_on_an_extended_curve_in": "HSE06, DD-r²SCAN, HISS and r²SCAN", "Marcus's_barrier_eV": {"HSE06": 0.25, "DD-r²SCAN": 0.21, "HISS": 0.33, "r²SCAN": 0.39}, "absorbed_light_that_frees_the_carrier_eV": {"HSE06": 2.17, "DD-r²SCAN": 2.54, "HISS": 2.29, "r²SCAN": 1.74}, "direct_multiphonon_cross_section_at_300_K_cm²": {"HSE06": 5.3e-20, "DD-r²SCAN": 3.6e-19, "HISS": 6.8e-22, "r²SCAN": 2.4e-22}, "its_range_among_the_hybrids_in_decades": 2.7, "in_HSE06": {"coupling_eV_per_u½Å": 0.035, "coupling_taken_at": "Sn_La(-2)", "Sommerfeld_factor_at_300_K": 0.052, "coefficient_at_300_K_cm³_per_s": 6e-13, "cross_section_cm²": {"150 K": "under 1e-24", "450 K": 3.1e-18}, "its_activation_energy_near_300_K_eV": 0.31}}, "hole_capture": {"reaction": "Sn_La(-2) + h⁺ → Sn_La(-1)", "centre": "attractive", "energy_released_eV": {"HSE06": 4.9, "DD-r²SCAN": 5.47, "HISS": 5.63, "r²SCAN": 4.25}, "barrier_rests_on_an_extended_curve_in": "HSE06, DD-r²SCAN and HISS", "barrier_on_the_curves_eV": {"HSE06": "over 2.5", "DD-r²SCAN": "over 2.5", "HISS": "over 2.5", "r²SCAN": "not found, as too few points count"}, "Marcus's_barrier_eV": {"HSE06": 1.66, "DD-r²SCAN": 1.89, "HISS": 2.07, "r²SCAN": 1.23}, "emitted_light_eV": {"HSE06": 3.07, "DD-r²SCAN": 3.49, "HISS": 3.6, "r²SCAN": 2.49}, "its_width_at_0_K_eV": {"HSE06": 0.39, "DD-r²SCAN": 0.39, "HISS": 0.4, "r²SCAN": 0.39}, "doubts_on_the_cross_section": "An attractive centre often captures much faster through its hydrogen-like states.", "direct_multiphonon_cross_section_at_300_K_cm²": {"HSE06": "under 1e-24", "DD-r²SCAN": "under 1e-24", "HISS": "under 1e-24"}, "in_HSE06": {"coupling_eV_per_u½Å": 0.0035, "coupling_taken_at": "Sn_La(-2)", "Sommerfeld_factor_at_300_K": 17.0}}, "agreement_between_methods": {"the_level_lies": {"in the gap's upper half": "HSE06, DD-r²SCAN and HISS", "outside the gap": "r²SCAN"}, "the_lower_barrier_on_the_curves_is": {"the electron's": "HSE06, DD-r²SCAN and HISS"}, "the_electron's_capture_is": {"not inverted": "HSE06, DD-r²SCAN, HISS and r²SCAN"}, "the_hole's_capture_is": {"inverted": "HSE06, DD-r²SCAN, HISS and r²SCAN"}, "range_of_λ_among_the_hybrids_as_percent_of_its_mean": 10}, "atoms_in_HSE06": {"orbital_that_takes_the_carrier": "By Löwdin's projections at x = 0.5 and one k-point, which can make like atoms differ, it has 42% on Sn1 (mostly p), 6% on O1 (mostly p), 6% on O3 (mostly p), 6% on La3 (mostly d) and 6% on La4 (mostly d), and 3% on the half of the atoms that is furthest from the defect.", "bonds_and_near_distances_that_change_most_Å_from_-1_to_-2": ["O2–Sn1 2.152 → 3.079", "O5–Sn1 2.986 → 2.282", "O5–La5 2.409 → 2.690", "La2–O9 2.631 → 2.870", "O8–La6 2.880 → 2.655", "O2–La1 2.524 → 2.302"], "columns": "atom | place at x = 0, in Å from the defect's middle | move to x = 1, in Å | moments at x = 0 and 1, in μB | Bader charges likewise", "nearest_atoms": ["Sn1 | 0.00 0.00 0.00 | -0.50 -0.29 -0.20 | 0.00 0.37 | 1.35 0.81", "O1 | 0.00 -1.93 -0.95 | 0.03 -0.52 0.15 | 0.00 0.06 | -1.40 -1.41", "O2 | 1.68 0.97 -0.94 | 0.40 0.23 -0.06 | 0.00 0.00 | -1.40 -1.39", "O3 | -1.68 0.97 -0.94 | -0.43 0.28 0.16 | 0.00 0.06 | -1.40 -1.41", "O4 | 2.30 -1.35 1.33 | -0.04 0.00 0.08 | 0.00 0.01 | -1.45 -1.45", "O5 | -2.30 -1.35 1.34 | 0.23 0.14 -0.17 | 0.00 0.02 | -1.45 -1.44", "O6 | 0.00 2.71 1.32 | -0.01 -0.04 0.08 | 0.00 0.01 | -1.44 -1.45", "O7 | 0.00 0.05 3.50 | 0.00 0.00 -0.08 | 0.00 0.01 | -1.41 -1.41", "La1 | 1.89 3.37 -0.21 | 0.02 -0.01 -0.03 | 0.00 0.00 | 2.14 2.13", "La2 | -1.97 -3.34 -0.21 | -0.07 -0.10 -0.01 | 0.00 0.04 | 2.14 2.11", "La3 | -2.00 1.14 -3.36 | -0.01 -0.01 0.12 | 0.00 0.08 | 2.13 2.10", "La4 | 0.00 -2.29 -3.36 | -0.03 -0.01 0.12 | 0.00 0.08 | 2.13 2.10", "O8 | -3.76 2.18 1.25 | -0.23 0.14 0.16 | 0.00 0.00 | -1.48 -1.47", "O9 | 0.00 -4.37 1.21 | 0.04 -0.28 0.15 | 0.00 0.00 | -1.47 -1.47", "La5 | -3.94 -2.30 2.82 | 0.03 0.01 -0.02 | 0.00 0.00 | 2.13 2.12", "La6 | -5.90 1.07 2.82 | 0.01 0.06 0.01 | 0.00 0.00 | 2.12 2.12"]}, "curves_in_HSE06": {"columns": "x | Q in u½Å | the cell's energy in eV above its own minimum, of Sn_La(-1) | of Sn_La(-2). Brackets mark a point that the curve leaves out, as one charge's electrons are changing their state there or before it, and a dash one that wasn't obtained.", "points": ["-0.55 | -5.24 | 2.653 | (3.064)", "-0.44 | -4.15 | 1.448 | (1.867)", "-0.31 | -2.98 | 0.638 | (1.065)", "-0.21 | -1.98 | 0.249 | (0.683)", "0.00 | 0.00 | 0.000 | (0.446)", "0.17 | 1.58 | 0.096 | (0.542)", "0.33 | 3.16 | 0.316 | 0.540", "0.50 | 4.74 | 0.589 | 0.340", "0.67 | 6.32 | 0.882 | 0.167", "0.83 | 7.89 | 1.188 | 0.047", "1.00 | 9.47 | 1.522 | 0.000", "1.30 | 12.29 | 2.277 | 0.204", "1.49 | 14.14 | 2.983 | 0.642", "1.69 | 16.03 | 3.981 | 1.441", "1.88 | 17.85 | (5.304) | 2.639"]}, "host_crystal": {"primitive_cell_Å": ["3.9352 0.0000 0.0000", "-1.9676 3.4080 0.0000", "0.0000 0.0000 6.1270"], "supercell_matrix": [[2, 4, 0], [2, -2, 0], [-1, -2, -2]], "nearest_image_Å": 13.6, "means_over_directions_in_r²SCAN": {"optical_permittivity": 4.45, "static_permittivity": 26.2, "mean_longitudinal_optical_phonon_meV": 64}, "masses_of_one_band_and_valley_in_HSE06": {"electron": {"density_of_states": 1.0, "harmonic_mean": 1.0}, "hole": {"density_of_states": 2.3, "harmonic_mean": 1.9}}}, "notes_on_the_results": {"notes_with_values_in_HSE06_unless_they_name_another_method": ["This Sn_La(-1) lies 0.06 eV above the lowest that was found at that charge. The level between the two charges' lowest states is at 4.96 eV from the valence band's edge.", "Sn_La(-2) is never the lowest charge (a negative U), by at least 0.37 eV: -1 and -3 are equal at 4.58 eV from the valence band's edge.", "In HSE06, DD-r²SCAN and HISS an atom moves by over 0.6 Å, so one straight vibration describes the change only roughly.", "In r²SCAN the level lies outside the gap, so one of the two charges would give up its carrier to a band.", "With no defect, this host traps electrons in HSE06, and this level is little deeper than that, if at all. "]}, "run_times": ["HSE06 relaxation and search for lower electronic states in our DFT code, 3 runs (120 atoms): 22 to 30 s each on one H100.", "HSE06 in our DFT code: both charges' relaxations, the points of both curves, and the searches for lower electronic states (120 atoms): 208 s on one H100.", "HSE06 relaxation of the perfect supercell, and band edges in the primitive cell, in our DFT code (120 atoms): 19 s on one H200.", "HSE06 electron–phonon couplings with the band edges in our DFT code (120 atoms): 137 s on one H100.", "DD-r²SCAN in our DFT code: both charges' relaxations, the points of both curves, and the searches for lower electronic states (120 atoms): 296 s on one H100.", "DD-r²SCAN relaxation of the perfect supercell, and band edges in the primitive cell, in our DFT code (120 atoms): 19 s on one H200.", "HISS in our DFT code: both charges' relaxations, the points of both curves, and the searches for lower electronic states (120 atoms): 231 s on one H100.", "HISS relaxation of the perfect supercell, and band edges in the primitive cell, in our DFT code (120 atoms): 31 s on one H200.", "r²SCAN in our DFT code: both charges' relaxations, the points of both curves, and the searches for lower electronic states (120 atoms): 1,053 s on 32 vCPUs (Intel Xeon 6975P-C).", "r²SCAN relaxation of the perfect supercell, and band edges in the primitive cell, in our DFT code (120 atoms): 18 s on 32 vCPUs (AMD EPYC)."]}